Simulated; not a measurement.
{"formula": "Rb3U2NpO9", "space_group": "P-3m1", "property": "effective masses", "method": {"name": "r²SCAN without spin–orbit coupling or phonons, as the bare bands' conductivity masses, averaged over each edge's carriers at 300 K", "program": "The DFT code and BoltzTraP2 26.3.1"}, "notes": ["A carrier's mass is the harmonic mean over directions.", "The distance to the next band is the least at one k-point, among the states within 0.1 eV of the edge.", "The masses are averaged over magnetic domains.", "The moments are held in their order, which a real crystal may have lost at 300 K. Another order, even of nearly the same energy, can halve or double a heavy mass.", "Values are capped at 50 mₑ. A heavier mass is only rough, and the interpolation's noise can make it far too light.", "In reality an actinide's 5f bands are much changed by spin–orbit coupling and by correlation, which are left out, so the figures for any edge that is made of them are only a rough guide.", "The remaining notes are on the crystal's structure and ground state.", "A partly filled 5f shell has several states in r²SCAN, and a calculation can end in one that is up to 0.1 eV per atom above the lowest, with another gap and another ranking of the magnetic orders.", "The ground state's moments on uranium and neptunium are the spins alone, without the orbital moments that spin–orbit coupling brings. The real moments on uranium and neptunium, and their order, may be quite different, or they may vanish.", "r²SCAN puts the filled 5f levels of uranium and neptunium too high and the empty ones too low, so the real gap may be much wider than r²SCAN's, as it was by 1.5 to 2 eV in our tests of three dioxides.", "With spin–orbit coupling a gap in r²SCAN is usually too narrow, so it needn't be nearer the real one than the gap without.", "r²SCAN can choose the wrong magnetic order, or give one to a crystal that really has none."], "caution": "Some of these results are doubtful; see the notes after them.", "structure": {"cell": {"a": 6.122, "c": 7.499}, "sites": [["Rb", "1a", 0, 0, 0], ["Rb", "2d", "1/3", "2/3", 0.3337], ["U", "2d", "1/3", "2/3", 0.8331], ["Np", "1b", 0, 0, 0.5], ["O", "3e", 0.5, 0, 0], ["O", "6i", 0.1663, 0.8337, 0.6663]], "relaxed_in": "r²SCAN", "starting_structure": "a calculated one from the Alexandria database"}, "values": {"electron_mass_mₑ": 21, "electron_masses_by_direction_mₑ": {"in the ab plane": 18, "along c": 27}, "electron_density_of_states_mass_mₑ": 9.3, "effective_density_of_conduction_states_at_300_K_per_cm3": 7.1e+20, "distance_to_the_next_conduction_band_of_its_spin_eV": 0.09, "hole_mass_mₑ": "over 50", "hole_masses_by_direction_mₑ": {"in the ab plane": "over 50", "along c": "over 50"}, "hole_density_of_states_mass_mₑ": 30, "effective_density_of_valence_states_at_300_K_per_cm3": 4.2e+21, "distance_to_the_next_valence_band_of_its_spin_eV": 0.0}, "ground_state": {"method": "r²SCAN", "program": "dft", "energy_above_hull_meV_per_atom": 19, "magnetic_order": "antiferromagnetic"}, "notes_on_the_results": {"notes": ["Holes: 470 mₑ in the ab plane and 180 along c, with a harmonic mean of 310. Their density-of-states mass, with all bands and valleys, is 30.4 mₑ. At the edge's own wavevector, the next band of its spin lies 0.03 eV lower. Among the states within 0.1 eV of the edge, that vertical distance falls to zero.", "The gap of these bands, 0.89 eV, is well under HSE06's, 3.12, so their edges may be other states than the real ones, or have other shapes.", "The magnetic cell is twice as large as the crystal's primitive cell. That folds the bands, so the next band can be the same one, brought from another wavevector.", "The remaining notes are on the crystal's structure and ground state.", "In its magnetic order, a distortion strains the crystal by up to 0.3% and shifts atoms by up to 0.09 Å, which is averaged out in the structure that is given."], "on_the_method": {"known_error": "We have no test on magnets or on bands as narrow as its electrons' and holes', whose masses depend strongly on the functional, and whose real carriers often hop as small polarons."}}, "run_times": {"this_property": ["r²SCAN single point with band energies, 4 runs (30 atoms, 72 k-points, spin-polarised): from 91 s (bands at 39 k-points) to 15 min (bands at 320 k-points) on 16 vCPUs, summing to 23 min.", "BoltzTraP2, band interpolation and Boltzmann transport (30 atoms, 16 bands, 107 irreducible k-points): 5 s on 4 vCPUs (Intel Xeon).", "Together these used 6.1 vCPU-hours."]}}